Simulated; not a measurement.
{"formula": "LaMg3Pt", "space_group": "P2_1/m", "property": "relaxed structure and formation energy", "method": {"name": "r²SCAN", "program": "our DFT code", "known_error": "On alloys and other crystals with few anions or none in our tests, it missed measured formation enthalpies by 0.05 eV per atom and volumes by 1.5% on average. Its competing phases and elements may have used any of our builds. Put on one zero, their energies agreed within 0.13 meV per atom in nine of ten, but about one magnetic run in fifty ended in another state."}, "notes": ["A learned potential took the relaxation's first steps, and DFT finished it. No distortion of lower symmetry was looked for, except any that an order of spins or orbitals brings, so the crystal may be unstable against one.", "The values with spin–orbit coupling rest on a further run, with no atom moved. All the others leave it out. In our tests on six compounds, our DFT code and VASP differed by 0.01 eV per atom on average in the coupling's effect on the formation energy.", "The hull is built from a list of measured and predicted phases of these elements, in the same method. Most of those were relaxed by a learned potential and then loosely by DFT, which in a few left the potential's cell as it was.", "In our tests the cohesive energies of 22 transition metals missed by 0.4 eV per atom on average, and a compound carries its elements' errors in proportion.", "The states at the Fermi level are averaged over about 0.1 eV.", "A label such as Mg1 counts that element's sites, in the structure's order.", "The formation energy is relative to double hcp La, hcp Mg and fcc Pt.", "Our list of phases has no other structure of this formula, so none was compared."], "structure": {"cell": {"a": 5.671, "b": 6.007, "c": 7.449, "beta": 110.41}, "sites": [["La", "2e", 0.09, 0.25, 0.3852], ["Mg", "2e", 0.0409, 0.25, 0.8869], ["Mg", "4f", 0.4801, 0.5047, 0.2023], ["Pt", "2e", 0.6749, 0.25, 0.53]], "relaxed_in": "r²SCAN", "before_relaxation": {"source": "a calculated one from the Alexandria database", "space_group": "P2_1/m", "cell": {"a": 5.679, "b": 6.008, "c": 7.499, "beta": 110.73}, "sites": [["La", "2e", 0.0908, 0.25, 0.3835], ["Mg", "2e", 0.0438, 0.25, 0.8887], ["Mg", "4f", 0.4822, 0.5042, 0.2021], ["Pt", "2e", 0.6768, 0.25, 0.532]]}}, "values": {"formation_energy_eV_per_atom": -0.554, "energy_above_hull_meV_per_atom": 56, "cohesive_energy_eV_per_atom": 3.5, "band_gap_eV": 0.0, "states_at_fermi_level_per_eV_per_atom": 0.46, "unenhanced_sommerfeld_coefficient_mJ_per_K2_per_mol_of_atoms": 1.09, "density_g_per_cm3": 5.68, "volume_Å3_per_atom": 23.78, "magnetic_order": "none", "formation_energy_with_spin_orbit_eV_per_atom": -0.541, "band_gap_with_spin_orbit_eV": 0.0, "states_at_fermi_level_with_spin_orbit_per_eV_per_atom": 0.44, "dimensions_of_bonding": 3, "is_polar": false, "nearest_neighbours_Å": {"Mg–Pt": 2.74, "La–Pt": 2.91}, "neighbours": {"La": "4 Pt (1 at 2.91, 1 at 3.11 and 2 at 3.26 Å), 9 Mg at 3.35 to 3.62 Å and 2 La at 3.77 Å", "Mg1": "1 Pt at 2.74 Å, 8 Mg (4 at 3.16, 2 at 3.35 and 2 at 3.55 Å) and 3 La (2 at 3.55 and 1 at 3.62 Å)", "Mg2": "2 Pt at 2.76 and 2.85 Å, 6 Mg at 2.95 to 3.35 Å and 3 La (1 at 3.35, 1 at 3.51 and 1 at 3.59 Å)", "Pt": "5 Mg (1 at 2.74, 2 at 2.76 and 2 at 2.85 Å) and 4 La (1 at 2.91, 1 at 3.11 and 2 at 3.26 Å)"}, "shortest_distances_of_other_pairs_Å": {"Pt–Pt": 3.54}, "lowest_mixture_of_other_formulas": [{"formula": "LaMg2Pt", "space_group": "Cmcm", "share_of_atoms": 0.716, "formation_energy_eV_per_atom": -0.753, "structure_is_by_analogy": true}, {"formula": "La2Mg17", "space_group": "P6_3/mmc", "share_of_atoms": 0.2, "formation_energy_eV_per_atom": -0.093, "structure_is_from": "the Materials Project"}, {"formula": "Mg3Pt", "space_group": "P6_3cm", "share_of_atoms": 0.084, "formation_energy_eV_per_atom": -0.62, "structure_is_from": "the Materials Project"}], "energy_above_that_mixture_meV_per_atom": 56}, "notes_on_the_results": {"notes": ["No lower state came from starting with parallel spins."]}, "run_times": {"relaxation_and_ground_state": ["The learned potential PET-MAD, first guess at the structure, which DFT may not use (10 atoms): 12 s on 4 vCPUs (Intel Xeon).", "Our DFT code, r²SCAN single point, 2 runs (10 atoms): 14 s (150 k-points, light settings) and 21 s (48 k-points, spin-polarised) on 4 vCPUs (AMD EPYC).", "Our DFT code, r²SCAN single point, 3 runs (10 atoms): from 10 s (150 k-points, spin-polarised, light settings) to 13 s (392 k-points) on 16 vCPUs, summing to 34 s.", "Our DFT code, r²SCAN relaxation (10 atoms, 160 k-points, 6 steps): 13 s on 16 vCPUs (AMD EPYC).", "Our DFT code, r²SCAN single point with band energies (10 atoms, 200 k-points, bands at 274 k-points): 16 s on 16 vCPUs (AMD EPYC).", "Our DFT code, r²SCAN single point with density of states (10 atoms, 80 k-points, 640-point k-mesh for the density of states): 13 s on 16 vCPUs (AMD EPYC).", "Our DFT code, r²SCAN+SOC single point with density of states (10 atoms, 80 k-points, 640-point k-mesh for the density of states): 37 s on 16 vCPUs (AMD EPYC).", "Together these used 33 vCPU-minutes."]}}